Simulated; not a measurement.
{"formula": "TiAu4In", "space_group": "Pmmm", "property": "magnetic ordering temperature, exchange couplings and magnons", "method": {"name": "r²SCAN linear response, with a classical Monte Carlo", "program": "The DFT code and UppASD 6.0.2"}, "notes": ["The spins are turned slightly, with all the electrons free to relax, and the energy is mapped on E = −Σ J e·e over pairs of unit vectors, so a positive J favours parallel spins.", "The Curie–Weiss temperature is much rougher than an ordering temperature, and can have the wrong sign where couplings compete.", "A coupling's neighbours are the number of such pairs that an atom of its first site has, on average.", "The values leave out spin–orbit coupling.", "The remaining notes are on the crystal's structure and ground state.", "r²SCAN can give a metal moments that are too large, or that the real one lacks, and can choose the wrong order."], "caution": "Some of these results are doubtful; see the notes after them.", "values": {"curie_temperature_K": 64, "mean_field_temperature_K": 143, "curie_weiss_temperature_K": 143, "model_keeps_the_order": true, "magnon_bandwidth_meV": 198, "mean_spins_with_what_they_induce_μB": {"Ti": 0.84}, "chief_couplings": [{"pair": "Ti–Ti", "distance_Å": 3.31, "neighbours": 2, "J_meV": 15.3}, {"pair": "Ti–Ti", "distance_Å": 3.68, "neighbours": 2, "J_meV": -2.6}, {"pair": "Ti–Ti", "distance_Å": 4.95, "neighbours": 4, "J_meV": 1.9}, {"pair": "Ti–Ti", "distance_Å": 6.62, "neighbours": 2, "J_meV": 1.4}, {"pair": "Ti–Ti", "distance_Å": 9.56, "neighbours": 4, "J_meV": -0.7}, {"pair": "Ti–Ti", "distance_Å": 10.12, "neighbours": 8, "J_meV": 0.28}]}, "structure": {"cell": {"a": 3.312, "b": 3.677, "c": 8.824}, "sites": [["Ti", "1a", 0, 0, 0], ["Au", "2q", 0, 0, 0.3262], ["Au", "2t", 0.5, 0.5, 0.1566], ["In", "1h", 0.5, 0.5, 0.5]], "relaxed_in": "r²SCAN", "starting_structure": "a calculated one from the Alexandria database"}, "ground_state": {"method": "r²SCAN", "program": "dft", "energy_above_hull_meV_per_atom": 60, "magnetic_order": "ferromagnetic", "kind_of_order_is_decided_in_this_method": false}, "notes_on_the_results": {"notes": ["In this calculation it is a metal.", "All of one atom's couplings add up to: Ti +36.9 meV. The model fades them out between 12 and 24 Å, and each sum is of the faded ones, though the chief couplings are given whole.", "In the model this order is stable against every small turn, so no spiral, canting or other order lies lower.", "Moments this small change their size as they turn, which the model leaves out, so the temperatures may be wrong by a factor of two or more.", "The magnons are from linear spin-wave theory without anisotropy, and the stiffness D of ħω = Dq² is 299 meV Å², the geometric mean of three principal values that run from 190 to 680. That is an exchange stiffness A of 0.94 pJ/m. But the long waves depend too much on distant couplings for that to be given as a value. The higher magnons would be broadened by the electrons' spin flips. The model holds these small moments at a fixed size, so its magnons may be far off.", "The response is on a k-mesh of 1,000 points, with a smearing of 0.1 eV.", "A metal's distant couplings converge slowly. In our test on 142 metals of up to 16 atoms, by the force theorem, a k-mesh 1.5 times as fine, with the couplings faded out by 36 Å, changed the mean-field temperature by a median 1%. It changed those stiffnesses and magnon speeds that we would give as values by a median 3%, and one in ten by over 14%, and it reversed the order's stability against small turns in 9 of the metals.", "The remaining notes are on the crystal's structure and ground state.", "The magnetic order is undecided, since the lowest states are too close to rank with confidence."]}, "run_times": {"this_property": ["r²SCAN single point (6 atoms, 128 k-points, spin-polarised, light settings): 11 s on 4 vCPUs (AMD EPYC).", "r²SCAN single point with exchange couplings (6 atoms, 1,000 k-points, spin-polarised): 16 min on 4 vCPUs (Intel Xeon).", "UppASD, classical Heisenberg Monte Carlo temperature scan with the model's ground state and spin waves (1 spin and 271 couplings per cell, supercells of some thousands of spins): 5.2 min on 2 vCPUs (AMD EPYC).", "Together these used 75 vCPU-minutes."]}}